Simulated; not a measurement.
{"formula": "K4BaV6O18", "space_group": "R3c", "property": "band gap", "method": {"name": "HSE06, without phonons or spin–orbit coupling, but for the values that name the coupling", "program": "dft"}, "values": {"band_gap_eV": 4.63, "gap_type": "direct", "valence_top_at": "Γ", "conduction_bottom_at": "Γ", "least_direct_gap_eV": 4.63, "band_gap_with_spin_orbit_eV": 4.62}, "structure": {"cell": {"a": 13.559, "c": 18.81}, "sites": [["K", "6a", 0, 0, 0], ["K", "18b", -0.0037, 0.4191, 0.0009], ["Ba", "6a", 0, 0, 0.2604], ["V", "18b", 0.0613, 0.2398, 0.1454], ["V", "18b", 0.1389, 0.4109, 0.5196], ["O", "18b", -0.004, 0.343, 0.4881], ["O", "18b", 0.0167, 0.4896, 0.2519], ["O", "18b", 0.0272, 0.1545, 0.8833], ["O", "18b", 0.1061, 0.5494, 0.3869], ["O", "18b", 0.1445, 0.0324, 0.1181], ["O", "18b", 0.1999, 0.4254, 0.9541]], "relaxed_in": "r²SCAN", "starting_structure": "a calculated one from the Materials Project"}, "ground_state": {"method": "r²SCAN", "program": "dft", "energy_above_hull_meV_per_atom": 4, "band_gap_eV": 3.43, "magnetic_order": "none"}, "notes_on_the_results": {"notes": ["The gap with spin–orbit coupling is HSE06's, less the 0.01 eV that the coupling takes from the gap in r²SCAN on this structure."], "on_the_method": {"known_error": "In our tests on 35 oxides of early transition metals to which it gave over 4 eV, HSE06's gap was always wider than the measured one, mostly an edge of absorption, by 1.0 eV on average."}}, "run_times": {"this_property": ["HSE06 single point with band energies (58 atoms, 9 k-points, bands at 3 k-points): 1.7 min on 32 vCPUs (AMD EPYC).", "r²SCAN+SOC single point with band energies (58 atoms, 3×3×3 k-mesh, with a search for the band edges over many further k-points): 3.7 min on 16 vCPUs (AMD EPYC).", "Together these used 1.9 vCPU-hours.", "Of these, the runs added for a study of the band edges with spin–orbit coupling (methods run: r²SCAN+SOC) used 59 vCPU-minutes.", "A calculation may also rest on runs that weren't added for it."]}}